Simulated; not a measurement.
{"material": "Ga(010) on TiSi₂(010) (C49 structure)", "family": "metal films on silicides and a germanide", "design": {"metal": "Ga(010)", "substrate": "C49-TiSi2(010)"}, "interface": "Ga(010) on TiSi₂(010) (C49 structure)", "metal_structure": "α-gallium", "model": "A clean film on a clean face, at 0 K. It is strained to a common cell with at least six of its atoms to a layer, and never to a smaller one or a multiple of that, even where the two lattices match, so it usually meets the face at many different sites. The work of adhesion is the work to part them, or twice the metal's surface energy if that is less. The contact angle follows from it by the Young–Dupré equation.", "method": "r²SCAN+rVV10 with PAW at 450 eV, in the DFT code. The learned potential PET-MAD searched for the face's reconstruction and the film's placing, and DFT relaxed the lowest that it found, with the ceramic's lower half held and the film's outer layers rigid. There is no dipole correction. Each material's crystal and surface energy, and an insulator's band edges, were calculated once beforehand, and aren't among this design's timed runs.", "check_against_measurements": {"summary": "No measurement of wetting was found for these crystals, so the values are unchecked. On insulating oxides and halides, the same method's changes were 0.73 J/m² off, against 0.84 for predicting none.", "properties": {}}, "caution": "Some of these results are doubtful; see the notes after them.", "work_of_adhesion_J_per_m2": 2.08, "work_to_part_J_per_m2": 2.08, "work_to_part_before_sides_relax_J_per_m2": 2.5, "work_to_part_by_PET_MAD_J_per_m2": 1.86, "given_back_as_sides_relax_J_per_m2": {"film": 0.25, "ceramic": 0.17}, "contact_angle_degrees": 55, "metal_surface_energy_J_per_m2": 1.32, "ceramic_surface_energy_mean_of_both_faces_J_per_m2": 2.02, "first_layer_above_highest_ceramic_atom_angstrom": 1.78, "first_layer_to_nearest_ceramic_atom": {"Ga–Si": {"least_angstrom": 2.48, "mean_angstrom": 2.59, "film_atoms": 10, "film_atoms_near_the_least": 8, "near_means_within_angstrom": 0.35}, "Ga–Ti": {"least_angstrom": 2.58, "mean_angstrom": 2.84, "film_atoms": 10, "film_atoms_near_the_least": 8, "near_means_within_angstrom": 0.35}}, "in_the_top_angstrom_of_a_cell_of_the_bare_face": "1 Si and 1 Ti", "area_angstrom2": 100.4, "film_principal_strains": [0.0047, -0.0027], "angle_as_laid_between_film_shortest_in_plane_bond_and_face_shortest_repeat_degrees": 15.2, "k_mesh": [3, 3, 1], "crystals": ["TiSi₂ is indexed in Cmcm, with a = 3.521 Å, b = 13.469 Å, c = 3.562 Å, as DFT relaxed it. It started from the Materials Project's entry mp-1077503, which PET-MAD relaxed first.", "Ga is indexed in Cmce, with a = 4.461 Å, b = 7.564 Å, c = 4.491 Å, as DFT relaxed it."], "structure_relaxed_by_PET_MAD": {"cell_angstrom": [[7.043, 7.125, 0.0], [-7.043, 7.125, 0.0], [0.0, 0.0, 33.985]], "elements": ["Si", "Si", "Si", "Si", "Si", "Si", "Si", "Si", "Ti", "Ti", "Ti", "Ti", "Ti", "Ti", "Ti", "Ti", "Si", "Si", "Si", "Si", "Si", "Si", "Si", "Si", "Si", "Si", "Si", "Si", "Si", "Si", "Si", "Si", "Ti", "Ti", "Ti", "Ti", "Ti", "Ti", "Ti", "Ti", "Si", "Si", "Si", "Si", "Si", "Si", "Si", "Si", "Si", "Si", "Si", "Si", "Si", "Si", "Si", "Si", "Ti", "Ti", "Ti", "Ti", "Ti", "Ti", "Ti", "Ti", "Si", "Si", "Si", "Si", "Si", "Si", "Si", "Si", "Si", "Si", "Si", "Si", "Si", "Si", "Si", "Si", "Ti", "Ti", "Ti", "Ti", "Ti", "Ti", "Ti", "Ti", "Si", "Si", "Si", "Si", "Si", "Si", "Si", "Si", "Ga", "Ga", "Ga", "Ga", "Ga", "Ga", "Ga", "Ga", "Ga", "Ga", "Ga", "Ga", "Ga", "Ga", "Ga", "Ga", "Ga", "Ga", "Ga", "Ga", "Ga", "Ga", "Ga", "Ga", "Ga", "Ga", "Ga", "Ga", "Ga", "Ga", "Ga", "Ga", "Ga", "Ga", "Ga", "Ga", "Ga", "Ga", "Ga", "Ga", "Ga", "Ga", "Ga", "Ga", "Ga", "Ga", "Ga", "Ga", "Ga", "Ga", "Ga", "Ga", "Ga", "Ga", "Ga", "Ga", "Ga", "Ga", "Ga", "Ga"], "positions_angstrom": [[-3.527, 4.448, 5.5], [-3.527, 8.01, 5.5], [-0.005, 0.886, 5.5], [-0.005, 4.448, 5.5], [-0.005, 8.01, 5.5], [-0.005, 11.573, 5.5], [3.516, 4.448, 5.5], [3.516, 8.01, 5.5], [-1.765, 6.23, 5.985], [-1.765, 9.792, 5.985], [1.756, 2.667, 5.985], [1.756, 6.23, 5.985], [1.756, 9.792, 5.985], [-5.286, 6.23, 5.985], [5.278, 6.23, 5.985], [-1.765, 2.667, 5.985], [-1.764, 4.451, 7.952], [-1.764, 8.013, 7.952], [-5.285, 8.013, 7.952], [1.758, 4.451, 7.952], [1.758, 8.013, 7.952], [1.758, 11.575, 7.952], [-1.764, 11.575, 7.952], [5.279, 8.013, 7.952], [-3.524, 6.232, 7.958], [-3.524, 9.795, 7.958], [-0.003, 2.67, 7.958], [-0.003, 6.232, 7.958], [-0.003, 9.795, 7.958], [-0.003, 13.357, 7.958], [3.519, 6.232, 7.958], [3.519, 9.795, 7.958], [-3.522, 4.452, 9.954], [-3.522, 8.015, 9.954], [-0.001, 0.89, 9.954], [-0.001, 4.452, 9.954], [-0.001, 8.015, 9.954], [-0.001, 11.577, 9.954], [3.52, 4.452, 9.954], [3.52, 8.015, 9.954], [-1.761, 6.234, 10.545], [-1.761, 9.797, 10.545], [1.761, 2.672, 10.545], [1.761, 6.234, 10.545], [1.761, 9.797, 10.545], [-5.282, 6.234, 10.545], [5.282, 6.234, 10.545], [-1.761, 2.672, 10.545], [-1.762, 4.454, 12.137], [-1.759, 8.015, 12.129], [-5.283, 8.015, 12.135], [1.762, 4.453, 12.128], [1.764, 8.015, 12.135], [1.762, 11.578, 12.126], [-1.758, 11.576, 12.138], [5.283, 8.015, 12.129], [-3.521, 6.23, 12.742], [-3.516, 9.798, 12.739], [-0.0, 2.68, 12.735], [-0.002, 6.232, 12.739], [0.005, 9.801, 12.742], [-0.001, 13.356, 12.74], [3.526, 6.227, 12.735], [3.525, 9.801, 12.741], [-3.518, 4.461, 14.742], [-3.517, 8.022, 14.712], [-0.013, 0.898, 14.706], [-0.005, 4.457, 14.74], [0.001, 8.017, 14.711], [-0.001, 11.58, 14.741], [3.53, 4.456, 14.739], [3.536, 8.018, 14.705], [-1.757, 6.236, 14.756], [-1.76, 9.803, 14.754], [1.757, 2.686, 14.728], [1.768, 6.228, 14.724], [1.767, 9.809, 14.739], [-5.287, 6.234, 14.734], [5.287, 6.232, 14.759], [-1.764, 2.684, 14.758], [-1.752, 4.447, 16.72], [-1.755, 8.015, 16.72], [-5.303, 8.024, 16.655], [1.763, 4.459, 16.724], [1.784, 8.004, 16.654], [1.759, 11.591, 16.757], [-1.768, 11.582, 16.717], [5.282, 8.022, 16.733], [-3.566, 6.271, 17.34], [-3.589, 9.753, 17.366], [0.035, 2.648, 17.385], [0.066, 6.276, 17.37], [0.06, 9.765, 17.344], [0.014, 13.392, 17.389], [3.499, 6.269, 17.388], [3.489, 9.776, 17.389], [-1.928, 16.493, 19.272], [-1.693, 20.708, 19.155], [0.708, 10.848, 19.502], [1.912, 15.02, 19.262], [3.311, 18.819, 19.238], [-1.592, 13.859, 19.287], [0.25, 18.586, 19.265], [-5.432, 15.35, 19.258], [2.794, 12.386, 19.51], [5.225, 16.727, 19.138], [-2.038, 18.689, 20.828], [-0.459, 22.533, 20.957], [0.618, 13.264, 20.801], [2.358, 17.126, 20.866], [-3.539, 14.335, 20.868], [0.002, 16.018, 20.867], [1.133, 20.364, 20.855], [-4.161, 17.095, 20.804], [3.961, 14.932, 20.947], [-1.488, 11.644, 20.827], [-0.48, 15.536, 23.279], [0.929, 19.811, 23.279], [-4.706, 16.961, 23.279], [3.746, 14.111, 23.279], [-1.889, 11.261, 23.279], [-3.058, 14.838, 23.279], [-1.649, 19.113, 23.279], [-0.24, 9.138, 23.279], [1.168, 13.413, 23.279], [2.577, 17.688, 23.279], [0.224, 17.673, 24.704], [-5.41, 14.823, 24.704], [-4.001, 19.098, 24.704], [4.45, 16.248, 24.704], [-1.184, 13.398, 24.704], [-2.353, 16.975, 24.704], [-0.945, 21.25, 24.704], [0.464, 11.275, 24.704], [1.872, 15.55, 24.704], [-3.762, 12.7, 24.704], [-2.593, 16.248, 27.06], [-1.184, 20.523, 27.06], [0.224, 10.548, 27.06], [1.633, 14.823, 27.06], [3.042, 19.098, 27.06], [-0.945, 14.125, 27.06], [0.464, 18.4, 27.06], [-5.17, 15.55, 27.06], [3.281, 12.7, 27.06], [4.69, 16.975, 27.06], [-1.888, 18.386, 28.485], [-0.48, 22.661, 28.485], [0.929, 12.686, 28.485], [2.337, 16.961, 28.485], [-3.297, 14.111, 28.485], [-0.24, 16.263, 28.485], [1.168, 20.538, 28.485], [-4.466, 17.688, 28.485], [3.985, 14.838, 28.485], [-1.649, 11.988, 28.485]]}, "structure_relaxed_by_DFT": {"cell_angstrom": [[7.043, 7.125, 0.0], [-7.043, 7.125, 0.0], [0.0, 0.0, 33.985]], "elements": ["Si", "Si", "Si", "Si", "Si", "Si", "Si", "Si", "Ti", "Ti", "Ti", "Ti", "Ti", "Ti", "Ti", "Ti", "Si", "Si", "Si", "Si", "Si", "Si", "Si", "Si", "Si", "Si", "Si", "Si", "Si", "Si", "Si", "Si", "Ti", "Ti", "Ti", "Ti", "Ti", "Ti", "Ti", "Ti", "Si", "Si", "Si", "Si", "Si", "Si", "Si", "Si", "Si", "Si", "Si", "Si", "Si", "Si", "Si", "Si", "Ti", "Ti", "Ti", "Ti", "Ti", "Ti", "Ti", "Ti", "Si", "Si", "Si", "Si", "Si", "Si", "Si", "Si", "Si", "Si", "Si", "Si", "Si", "Si", "Si", "Si", "Ti", "Ti", "Ti", "Ti", "Ti", "Ti", "Ti", "Ti", "Si", "Si", "Si", "Si", "Si", "Si", "Si", "Si", "Ga", "Ga", "Ga", "Ga", "Ga", "Ga", "Ga", "Ga", "Ga", "Ga", "Ga", "Ga", "Ga", "Ga", "Ga", "Ga", "Ga", "Ga", "Ga", "Ga", "Ga", "Ga", "Ga", "Ga", "Ga", "Ga", "Ga", "Ga", "Ga", "Ga", "Ga", "Ga", "Ga", "Ga", "Ga", "Ga", "Ga", "Ga", "Ga", "Ga", "Ga", "Ga", "Ga", "Ga", "Ga", "Ga", "Ga", "Ga", "Ga", "Ga", "Ga", "Ga", "Ga", "Ga", "Ga", "Ga", "Ga", "Ga", "Ga", "Ga"], "positions_angstrom": [[-3.527, 4.448, 5.5], [-3.527, 8.01, 5.5], [-0.005, 0.886, 5.5], [-0.005, 4.448, 5.5], [-0.005, 8.01, 5.5], [-0.005, 11.573, 5.5], [3.516, 4.448, 5.5], [3.516, 8.01, 5.5], [-1.765, 6.23, 5.985], [-1.765, 9.792, 5.985], [1.756, 2.667, 5.985], [1.756, 6.23, 5.985], [1.756, 9.792, 5.985], [-5.286, 6.23, 5.985], [5.278, 6.23, 5.985], [-1.765, 2.667, 5.985], [-1.764, 4.451, 7.952], [-1.764, 8.013, 7.952], [-5.285, 8.013, 7.952], [1.758, 4.451, 7.952], [1.758, 8.013, 7.952], [1.758, 11.575, 7.952], [-1.764, 11.575, 7.952], [5.279, 8.013, 7.952], [-3.524, 6.232, 7.958], [-3.524, 9.795, 7.958], [-0.003, 2.67, 7.958], [-0.003, 6.232, 7.958], [-0.003, 9.795, 7.958], [-0.003, 13.357, 7.958], [3.519, 6.232, 7.958], [3.519, 9.795, 7.958], [-3.522, 4.452, 9.954], [-3.522, 8.015, 9.954], [-0.001, 0.89, 9.954], [-0.001, 4.452, 9.954], [-0.001, 8.015, 9.954], [-0.001, 11.577, 9.954], [3.52, 4.452, 9.954], [3.52, 8.015, 9.954], [-1.761, 6.234, 10.545], [-1.761, 9.797, 10.545], [1.761, 2.672, 10.545], [1.761, 6.234, 10.545], [1.761, 9.797, 10.545], [-5.282, 6.234, 10.545], [5.282, 6.234, 10.545], [-1.761, 2.672, 10.545], [-1.76, 4.454, 12.14], [-1.762, 8.016, 12.133], [-5.282, 8.015, 12.139], [1.76, 4.454, 12.135], [1.76, 8.017, 12.139], [1.76, 11.578, 12.132], [-1.763, 11.579, 12.14], [5.282, 8.016, 12.135], [-3.519, 6.229, 12.711], [-3.519, 9.802, 12.711], [-0.003, 2.676, 12.706], [-0.002, 6.232, 12.71], [-0.006, 9.804, 12.711], [-0.004, 13.356, 12.709], [3.523, 6.232, 12.707], [3.526, 9.803, 12.709], [-3.517, 4.458, 14.743], [-3.514, 8.015, 14.7], [-0.011, 0.897, 14.703], [-0.005, 4.45, 14.747], [-0.008, 8.02, 14.701], [-0.005, 11.58, 14.744], [3.528, 4.463, 14.748], [3.533, 8.017, 14.703], [-1.757, 6.228, 14.75], [-1.764, 9.808, 14.753], [1.76, 2.684, 14.711], [1.762, 6.228, 14.713], [1.764, 9.812, 14.714], [-5.286, 6.225, 14.718], [5.286, 6.232, 14.752], [-1.763, 2.683, 14.753], [-1.752, 4.446, 16.692], [-1.759, 8.014, 16.702], [-5.293, 8.018, 16.598], [1.761, 4.458, 16.699], [1.772, 8.028, 16.598], [1.757, 11.583, 16.73], [-1.763, 11.601, 16.695], [5.284, 8.02, 16.697], [-3.585, 6.277, 17.352], [-3.6, 9.726, 17.364], [0.073, 2.606, 17.442], [0.091, 6.314, 17.384], [0.062, 9.758, 17.351], [0.062, 13.407, 17.416], [3.452, 6.316, 17.435], [3.467, 9.77, 17.385], [-1.884, 16.5, 19.157], [-1.729, 20.75, 19.093], [0.71, 10.846, 19.512], [1.797, 15.035, 19.181], [3.304, 18.733, 19.128], [-1.65, 13.84, 19.175], [0.26, 18.682, 19.15], [-5.331, 15.314, 19.176], [2.794, 12.378, 19.533], [5.25, 16.674, 19.082], [-1.978, 18.675, 20.781], [-0.416, 22.471, 20.918], [0.558, 13.288, 20.754], [2.319, 17.156, 20.829], [-3.506, 14.268, 20.849], [-0.035, 16.095, 20.843], [1.174, 20.34, 20.823], [-4.101, 17.062, 20.755], [3.91, 14.993, 20.905], [-1.541, 11.647, 20.777], [-0.48, 15.533, 23.25], [0.928, 19.808, 23.25], [-4.706, 16.958, 23.25], [3.746, 14.108, 23.25], [-1.889, 11.258, 23.25], [-3.058, 14.835, 23.25], [-1.649, 19.11, 23.25], [-0.24, 9.135, 23.25], [1.168, 13.41, 23.25], [2.577, 17.685, 23.25], [0.224, 17.671, 24.675], [-5.41, 14.821, 24.675], [-4.002, 19.096, 24.675], [4.45, 16.246, 24.675], [-1.184, 13.396, 24.675], [-2.353, 16.972, 24.675], [-0.945, 21.247, 24.675], [0.464, 11.273, 24.675], [1.872, 15.548, 24.675], [-3.762, 12.698, 24.675], [-2.593, 16.246, 27.032], [-1.184, 20.52, 27.032], [0.224, 10.546, 27.032], [1.633, 14.821, 27.032], [3.041, 19.096, 27.032], [-0.945, 14.123, 27.032], [0.464, 18.397, 27.032], [-5.171, 15.548, 27.032], [3.281, 12.698, 27.032], [4.689, 16.972, 27.032], [-1.889, 18.383, 28.457], [-0.48, 22.658, 28.457], [0.928, 12.683, 28.457], [2.337, 16.958, 28.457], [-3.297, 14.108, 28.457], [-0.241, 16.26, 28.457], [1.168, 20.535, 28.457], [-4.466, 17.685, 28.457], [3.985, 14.835, 28.457], [-1.649, 11.985, 28.457]]}, "notes_on_the_results": {"warnings": ["The first layer's atoms have moved sideways against one another by 0.6 Å in rms, so that layer has turned or rearranged under the rest of the film, and the results are for that structure. In PET-MAD this placing takes 1.86 J/m² to part, against a median of 1.86 for all 16.", "The ceramic's top, from which the height is taken, is at its highest Si, and 0.27 Å above the bare face's. Of the atoms in its outer 1 Å, 8 of 8 Si have risen by 0.19 to 0.31 Å. The rest have kept their heights within 0.1 Å.", "Ga(010) is a costly face of α-Ga (1.32 J/m², against 0.75 for (100) by the same method), so it overstates how strongly gallium can hold."]}, "run_times": ["search of a film's placings with PET-MAD (156 atoms): 162 s on 16 vCPUs (AMD EPYC).", "r²SCAN+rVV10 relaxation of a slab, 5 runs (60 to 156 atoms): 65 to 1,303 s each on 16 vCPUs (AMD EPYC, Intel Xeon)."]}